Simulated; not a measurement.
{"formula": "Lu2SiO5", "space_group": "P2_1/c", "property": "effective masses", "method": {"name": "r²SCAN without spin–orbit coupling or phonons, as the bare bands' conductivity masses, averaged over each edge's carriers at 300 K", "program": "The DFT code and BoltzTraP2 26.3.1"}, "notes": ["A carrier's mass is the harmonic mean over directions.", "The distance to the next band is the least at one k-point, among the states within 0.1 eV of the edge.", "r²SCAN puts lutetium's filled 4f level too high, so it may form the valence top here or mix into it, where a real crystal's doesn't.", "Values are capped at 50 mₑ. A heavier mass is only rough, and the interpolation's noise can make it far too light.", "Coordinates of k are in the reciprocal axes of the conventional cell.", "The remaining notes are on the crystal's structure and ground state.", "A real form can lie above another if it is made at high pressure or temperature. DFT can also misrank two forms, as r²SCAN puts rutile above anatase, and hcp Co above bcc.", "The gap in r²SCAN is typically 20 to 30% too narrow, by our tests."], "caution": "Some of these results are doubtful; see the notes after them.", "values": {"electron_mass_mₑ": 0.49, "electron_masses_by_direction_mₑ": {"at 6° from the normal to the ab plane": 0.44, "at 6° from a": 0.5, "along b": 0.54}, "electron_density_of_states_mass_mₑ": 0.48, "effective_density_of_conduction_states_at_300_K_per_cm3": 8.4e+18, "conduction_bottom_at": "Γ", "distance_to_the_next_conduction_band_eV": 0.76, "hole_mass_mₑ": 3.4, "hole_masses_by_direction_mₑ": {"along c": 2.2, "along b": 2.3, "normal to the bc plane": "over 50"}, "hole_density_of_states_mass_mₑ": 7.9, "effective_density_of_valence_states_at_300_K_per_cm3": 5.6e+20, "valence_top_at": "zone-boundary point k = (0, 0.5, 0)", "distance_to_the_next_valence_band_eV": 0.0}, "structure": {"cell": {"a": 9.045, "b": 6.634, "c": 6.611, "beta": 101.49}, "sites": [["Lu", "4e", 0.033, 0.1185, 0.2296], ["Lu", "4e", 0.3555, 0.1411, 0.0073], ["Si", "4e", 0.2978, 0.5967, -0.0004], ["O", "4e", 0.108, 0.1217, 0.9248], ["O", "4e", 0.1151, 0.6456, 0.9763], ["O", "4e", 0.2885, 0.0598, 0.3018], ["O", "4e", 0.3561, 0.0633, 0.6835], ["O", "4e", 0.3994, 0.7039, 0.5028]], "relaxed_in": "r²SCAN", "starting_structure": "a measured one from the Crystallography Open Database"}, "ground_state": {"method": "r²SCAN", "program": "dft", "energy_above_hull_meV_per_atom": 18, "magnetic_order": "none"}, "notes_on_the_results": {"notes": ["Holes, whose edge lies at the zone-boundary point k = (0, 0.5, 0): 2.24 mₑ along c, 2.31 along b and 240 normal to the bc plane, with a harmonic mean of 3.40. Their density-of-states mass, with all bands and valleys, is 7.89 mₑ. Two bands meet at the edge.", "The remaining notes are on the crystal's structure and ground state.", "The crystal lies 18 meV per atom above another structure of this formula, a measured one (COD 2300211) in space group C2/c."], "on_the_method": {"known_error": "We have no test on bands as narrow as its holes', whose masses depend strongly on the functional, and whose real carriers often hop as small polarons, while in our tests the electrons' masses of 12 semiconductors were 8% off HSE06's."}}, "run_times": {"this_property": ["r²SCAN single point with band energies, 5 runs (32 atoms, 24 k-points): from 20 s (bands at 48 k-points) to 79 s (bands at 320 k-points) on 16 vCPUs (AMD EPYC), summing to 4.8 min.", "r²SCAN single point with band energies (32 atoms, 24 k-points, bands at 1 k-point): 19 s on 4 vCPUs (AMD EPYC).", "BoltzTraP2, band interpolation and Boltzmann transport (32 atoms, 9 bands, 552 irreducible k-points): 8 s on 4 vCPUs (AMD EPYC).", "Together these used 79 vCPU-minutes."]}}